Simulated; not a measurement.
{"formula": "TiMoB3", "space_group": "Cmcm", "property": "relaxed structure and formation energy", "method": {"name": "r²SCAN", "program": "dft", "known_error": "On alloys and other crystals with few anions or none in our tests, it missed measured formation enthalpies by 0.05 eV per atom and volumes by 1.5% on average. Its competing phases and elements may have used any of our builds. Put on one zero, their energies agreed within 0.13 meV per atom in nine of ten, but about one magnetic run in fifty ended in another state."}, "notes": ["A learned potential took the relaxation's first steps, and DFT finished it. No distortion of lower symmetry was looked for, except any that an order of spins or orbitals brings, so the crystal may be unstable against one.", "The hull is built from a list of measured and predicted phases of these elements, in the same method. Most of those were relaxed by a learned potential and then loosely by DFT, which in a few left the potential's cell as it was.", "In our tests the cohesive energies of 22 transition metals missed by 0.4 eV per atom on average, and a compound carries its elements' errors in proportion.", "The states at the Fermi level are averaged over about 0.1 eV.", "A label such as B1 counts that element's sites, in the structure's order.", "The formation energy is relative to ω-Ti (lower in r²SCAN than its usual form), bcc Mo and α-rhombohedral B.", "Our list of phases has no other structure of this formula, so none was compared."], "values": {"formation_energy_eV_per_atom": -0.864, "energy_above_hull_meV_per_atom": 16, "cohesive_energy_eV_per_atom": 6.64, "band_gap_eV": 0.0, "states_at_fermi_level_per_eV_per_atom": 0.3, "unenhanced_sommerfeld_coefficient_mJ_per_K2_per_mol_of_atoms": 0.7, "density_g_per_cm3": 6.36, "volume_Å3_per_atom": 9.21, "magnetic_order": "none", "dimensions_of_bonding": 3, "is_polar": false, "nearest_neighbours_Å": {"B–B": 1.75, "Mo–B": 2.32, "Ti–B": 2.36}, "neighbours": {"Ti": "12 B at 2.36 to 2.39 Å, 2 Mo at 2.96 Å and 6 Ti (2 at 3.05, 2 at 3.06 and 2 at 3.18 Å)", "Mo": "7 B (2 at 2.32, 4 at 2.33 and 1 at 2.50 Å), 8 Mo (4 at 2.82, 2 at 3.05 and 2 at 3.18 Å) and 2 Ti at 2.96 Å", "B1": "3 B (1 at 1.75 and 2 at 1.79 Å), 2 Mo at 2.32 Å and 4 Ti at 2.36 Å", "B2": "3 B at 1.75 Å and 6 Ti (2 at 2.37 and 4 at 2.38 Å)", "B3": "2 B at 1.79 Å (117° apart), 5 Mo (4 at 2.33 and 1 at 2.50 Å) and 2 Ti at 2.39 Å"}, "lowest_mixture_of_other_formulas": [{"formula": "TiB2", "space_group": "P6/mmm", "share_of_atoms": 0.6, "formation_energy_eV_per_atom": -1.115, "structure_is_from": "the Materials Project"}, {"formula": "MoB", "space_group": "I4_1/amd", "share_of_atoms": 0.4, "formation_energy_eV_per_atom": -0.525, "structure_is_from": "the Materials Project"}], "energy_above_that_mixture_meV_per_atom": 16}, "structure": {"cell": {"a": 3.181, "b": 18.969, "c": 3.053}, "sites": [["Ti", "4c", 0, 0.07, 0.25], ["Mo", "4c", 0, 0.7962, 0.25], ["B", "4c", 0, 0.3849, 0.25], ["B", "4c", 0, 0.4773, 0.25], ["B", "4c", 0, 0.6642, 0.25]], "relaxed_in": "r²SCAN", "before_relaxation": {"source": "a guess, made by putting other elements into another crystal's structure, and relaxing or resizing it with learned potentials", "space_group": "Cmcm", "cell": {"a": 3.19, "b": 18.914, "c": 3.054}, "sites": [["Ti", "4c", 0, 0.0698, 0.25], ["Mo", "4c", 0, 0.798, 0.25], ["B", "4c", 0, 0.3848, 0.25], ["B", "4c", 0, 0.4769, 0.25], ["B", "4c", 0, 0.665, 0.25]]}}, "notes_on_the_results": {"notes": ["The relaxed crystal is itself among the listed phases, one built by analogy with a form of TiWB₃.", "No lower state came from starting with parallel or opposed spins."]}, "run_times": {"relaxation_and_ground_state": ["The learned potential PET-MAD, first guess at the structure, which DFT may not use (10 atoms): 13 s on 4 vCPUs (AMD EPYC).", "r²SCAN single point, 9 runs (10 atoms): from 8 s (96 k-points, spin-polarised) to 17 s (336 k-points, spin-polarised, light settings) on 4 vCPUs (AMD EPYC), summing to 1.8 min.", "r²SCAN single point, 4 runs (20 atoms, spin-polarised, light settings): from 9 s (168 k-points) to 16 s (240 k-points) on 16 vCPUs (AMD EPYC), summing to 52 s.", "r²SCAN relaxation, 2 runs (10 atoms): 8 s (384 k-points, 6 steps) and 12 s (960 k-points, 4 steps) on 16 vCPUs (AMD EPYC).", "r²SCAN single point with band energies (10 atoms, 528 k-points, bands at 418 k-points): 8 s on 16 vCPUs (AMD EPYC).", "Together these used 29 vCPU-minutes."]}}